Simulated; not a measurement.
{"formula": "C12H16AgBF4N4O2", "space_group": "P-4", "property": "lattice thermal conductivity", "of": {"temperature_K": 600}, "method": {"name": "the phonons' Boltzmann equation with three-phonon, four-phonon and isotope scattering, and wave-like tunnelling between branches, on forces from r²SCAN+rVV10", "program": "The DFT code, phono3py 4.13 and FourPhonon 1.3, with our own scripts for the force constants", "known_error": "In our tests near 300 K, some in PBEsol, crystals that were too anharmonic for this method or had imaginary modes came out at 0.3 to 4 times the measured value."}, "notes": ["An element's sites are numbered in the order in which the structure lists them.", "Wavevectors q are in the reciprocal axes of the conventional cell.", "The remaining notes are on the crystal's structure and ground state.", "r²SCAN+rVV10 puts Cu's and Ag's filled d levels too high, so such a compound's gap is typically 0.6 to 1.1 eV too narrow, and can close."], "caution": "Some of these results are doubtful; see the notes after them.", "values": {"conductivity_W_per_m_K": null}, "structure": {"cell": {"a": 8.59, "c": 5.483}, "sites": [["Ag", "1a", 0, 0, 0], ["B", "1c", 0.5, 0.5, 0], ["C", "4h", 0.0979, 0.4077, 0.2218], ["C", "4h", 0.156, 0.2407, 0.5767], ["C", "4h", 0.2219, 0.3311, 0.3795], ["O", "2g", 0, 0.5, 0.3713], ["N", "4h", 0.1022, 0.1702, 0.7341], ["H", "4h", 0.0283, 0.3199, 0.1266], ["H", "4h", 0.1576, 0.4794, 0.0858], ["H", "4h", 0.2985, 0.4187, 0.4598], ["H", "4h", 0.2938, 0.2546, 0.2664], ["F", "4h", 0.3936, 0.4198, 0.8524]], "relaxed_in": "r²SCAN+rVV10", "starting_structure": "a measured one from the Crystallography Open Database"}, "ground_state": {"method": "r²SCAN+rVV10", "program": "dft", "energy_above_hull_meV_per_atom": 293, "magnetic_order": "none"}, "notes_on_the_results": {"notes": ["The conductivity isn't settled, since at 600 K the calculated widths of its phonons are on average 56.1% of their frequencies, counting none as over 100%, and we trust this perturbation theory only up to 8%. Without four-phonon scattering, whose calculated rates are unsure once they are so high, the mean width would be 11.4%. The fitted force constants give no imaginary phonon.", "Much of the heat would pass by tunnelling between modes, which this method overestimates in a crystal of weakly bound layers, chains or molecules. The solution itself came to 4.02 W/(m K), as a mean over directions. That and the figures below may be far off, and count as no values. In our tests, crystals that were too anharmonic mostly came out at 0.4 to 0.9 times their measured conductivities, but CuI at 4 times. The force constants were fitted to the forces in 70 randomly displaced supercells, with Born charges found by perturbation theory with r²SCAN.", "By direction, the solution came to 4.03 W/(m K) in the plane of a and b, and 3.99 along c. The lowest isn't settled, since much of it is tunnelling between modes, which this method overestimates across weakly bound layers or chains.", "The heat capacity is 2.63 MJ/(m³ K). In displacements as large as classical thermal motion's, the cubic forces are 21% of the harmonic ones. The strongest bonds set that figure, which says little of a loosely held atom. Over all the modes, most of which carry little heat, the phonons' widths are on average 56.1% of their frequencies, and would be 11.4% without four-phonon scattering. Four-phonon collisions make 61% of the scattering of those that carry the heat.", "Half of the heat is carried by phonons below 26 cm⁻¹, and nine tenths below 117, in a spectrum that reaches 3101 and whose widest gap runs from 1506 to 2326. Half is carried by free paths of over 0.90 nm, in modes that hold 0.25% of the heat capacity. Half is carried by phonons that are faster than 1.7 km/s, and half by those that live longer than 0.53 ps. These medians follow whichever modes still carry the heat, so more scattering can raise them.", "By frequency, in steps of 25 cm⁻¹ from zero, the shares of the heat are 44, 37, 5, 2, 2, 1, 2, 1 and 2%, with 4% above 225. By branch, counted from the lowest at each wavevector, the first 6 carry 23, 36, 18, 3, 2 and 1%, and the other 114 together 18%.", "These are the 8 modes with the largest shares of the heat on this mesh of 175 wavevectors, each with its number of equivalent wavevectors, its frequency, speed and lifetime, and their joint share: branch 2 at q = (1/5, 0, 0), ×4, 18 cm⁻¹, 2.1 km/s, 1.9 ps, 17.0%; branch 3 at q = (0, 0, 1/7), ×2, 28 cm⁻¹, 2.9 km/s, 0.95 ps, 9.0%; branch 2 at q = (1/5, 0, 1/7), ×8, 23 cm⁻¹, 1.7 km/s, 0.68 ps, 7.2%; branch 3 at q = (1/5, 0, 0), ×4, 25 cm⁻¹, 2.9 km/s, 0.31 ps, 4.8%; branch 2 at q = (1/5, 1/5, 0), ×4, 26 cm⁻¹, 1.9 km/s, 0.83 ps, 4.8%; branch 1 at q = (1/5, 0, 2/7), ×8, 30 cm⁻¹, 1.8 km/s, 0.54 ps, 4.4%; branch 1 at q = (1/5, 0, 0), ×4, 14 cm⁻¹, 1.7 km/s, 0.70 ps, 4.0%; branch 2 at q = (0, 0, 1/7), ×2, 19 cm⁻¹, 2.0 km/s, 0.54 ps, 2.5%. The modes nearest Γ also stand for the longer waves that the mesh misses, so their shares, and those of the lowest frequencies, depend on the mesh. The four-phonon rates are sampled at random, so the lifetime and share of a mode that is scattered mostly that way can be far off.", "It would be 2% higher without four-phonon scattering, the same with one isotope of each element, and the same by relaxation times. Tunnelling between modes gives 99% of it, or 4.0 W/(m K), which is left out of the shares of the heat above. In grains of 100 nm, whose walls scatter every phonon, it is 4.02 W/(m K), or 100% as much. That includes 4.0 W/(m K) of tunnelling, which was calculated again with the walls' scattering added to the modes' widths. Of the heat in those grains, tunnelling aside, half is carried below 27 cm⁻¹ and nine tenths below 118, and the lowest three branches carry 77%. Tunnelling isn't calculated again for the mean values without four-phonon scattering and with one isotope of each element, but is held at 4.0 W/(m K).", "By the fitted force constants, the lowest optical mode at Γ is 41 cm⁻¹, moving the atoms mostly perpendicular to c, with 39% of its kinetic energy on Ag, 25% on C (11% on C1) and 19% on F; and the lowest mode of the waves that double the cell, at X, is 25 cm⁻¹, moving the atoms mostly perpendicular to c, with 60% of its kinetic energy on Ag and 20% on C. Under 40 cm⁻¹ the fit can be off by tens of cm⁻¹, and can hide a weak instability. A mode can be low because its atoms are heavy, so these shares needn't show which atom is held most loosely.", "At 600 K its phonons are strongly damped. Heat then also shifts their frequencies, which is left out, and can change the value by a third or more. The widths and the four-phonon share may be too high, and the conductivity too low, since the crystal has stiff bonds, with phonons up to 3101 cm⁻¹, and where such bonds swing, as in a molecular ion, this method can overstate four-phonon scattering. Hydrogen's zero-point motion is large, and its effect on the force constants is left out. In our test, r²SCAN gave LiH 1.5 times its measured conductivity, and NaH 3 times a pressed pellet's.", "In its harmonic spectrum, by frozen waves, a mode at Γ or on the zone's boundary is too soft, beside the calculation's noise, to be sure of its frequency or that it's real.", "The remaining notes are on the crystal's structure and ground state.", "Its volume ends 12% smaller than in the measured structure from which it began. The calculation leaves out thermal and zero-point expansion."]}, "run_times": {"this_property": ["Drawing of randomly displaced supercells: 8 s on 4 vCPUs (AMD EPYC).", "r²SCAN+rVV10 single point, 74 runs: from 8 s (200 atoms, 1 k-point) to 38 s (200 atoms, 4 k-points) on 16 vCPUs, summing to 18 min.", "r²SCAN DFPT permittivity and Born charges with their ground state (40 atoms, 24 k-points, further k-points of its own for the field's response): 13 s on 16 vCPUs (AMD EPYC).", "phono3py and FourPhonon, phonon Boltzmann transport with three-phonon scattering and randomly sampled four-phonon processes, after a fit of force constants to given forces (40 atoms, 175 three-phonon q-points): 15 min on 16 vCPUs (AMD EPYC).", "Together these used 8.8 vCPU-hours."]}}